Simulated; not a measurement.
{"formula": "RbDyW2O8", "space_group": "P-3m1", "property": "band gap", "method": {"name": "HSE06, without phonons or spin–orbit coupling, but for the values that name the coupling", "program": "our DFT code"}, "notes": ["Real 4f levels can lie within the gap, and absorb light below it.", "The remaining notes are on the crystal's structure and ground state.", "Dy is calculated as trivalent, with its 4f electrons held in the core, so their moment and levels are left out. Its PAW file is pslibrary's, regenerated with an added f projector that was set by agreement with VASP.", "The ground state's values with spin–orbit coupling are our DFT code's without it, plus the changes that VASP finds in r²SCAN, since our DFT code can't add it with our PAW files that hold 4f electrons in the core."], "caution": "The crystal's structure or ground state is in some doubt; see the notes after the results.", "structure": {"cell": {"a": 5.993, "c": 7.69}, "sites": [["Rb", "1a", 0, 0, 0], ["Dy", "1b", 0, 0, 0.5], ["W", "2d", "1/3", "2/3", 0.2453], ["O", "2d", "1/3", "2/3", 1.0193], ["O", "6i", 0.1701, 0.8299, 0.3205]], "relaxed_in": "r²SCAN", "starting_structure": "a calculated one from the Open Quantum Materials Database"}, "values": {"band_gap_eV": 6.17, "gap_type": "indirect", "valence_top_at": "M", "conduction_bottom_at": "Γ", "least_direct_gap_eV": 6.28, "least_direct_gap_at": "Γ", "band_gap_with_spin_orbit_eV": 6.05, "least_direct_gap_with_spin_orbit_eV": 6.13}, "ground_state": {"method": "r²SCAN", "program": "our DFT code", "energy_above_hull_meV_per_atom": 56, "band_gap_eV": 5.1, "band_gap_with_spin_orbit_eV": 4.98, "magnetic_order_without_4f_moments": "none"}, "notes_on_the_results": {"notes": ["The gap with spin–orbit coupling is HSE06's, less the 0.12 eV that the coupling takes from the gap in VASP's r²SCAN on this structure. That is only an estimate, and may be too wide, since VASP's band edges weren't searched for. The least direct gap with it is estimated in the same way. The coupling can't be added in our DFT code, since our PAW files with 4f electrons in the core are only scalar-relativistic.", "The remaining notes are on the crystal's structure and ground state.", "The crystal lies 56 meV per atom above another structure of this formula, one built by analogy with a form of RbYW₂O₈, in space group C2/c.", "Another structure of this formula, one from the Materials Project in space group P2_1/c, lies 41 meV per atom below the crystal.", "The ground state's band edges weren't searched for again with spin–orbit coupling, so its gap with that may be too wide."], "on_the_method": {"known_error": "In our tests on 35 oxides of early transition metals to which it gave over 4 eV, HSE06's gap was always wider than the measured one, mostly an edge of absorption, by 1.0 eV on average."}}, "run_times": {"this_property": ["Our DFT code, HSE06 single point with band energies (12 atoms, 36 k-points, bands at 3 k-points): 40 s on 16 vCPUs (Intel Xeon)."]}}